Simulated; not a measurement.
{"formula": "TiFeCuSn", "space_group": "F-43m", "property": "relaxed structure and formation energy", "method": {"name": "r²SCAN", "program": "dft", "known_error": "On magnetic metals in our tests, it missed measured formation enthalpies by 0.08 eV per atom and volumes by 2% on average. Its competing phases and elements may have used any of our builds. Put on one zero, their energies agreed within 0.13 meV per atom in nine of ten, but about one magnetic run in fifty ended in another state."}, "notes": ["A learned potential took the relaxation's first steps, and DFT finished it. No distortion of lower symmetry was looked for, except any that an order of spins or orbitals brings, so the crystal may be unstable against one.", "The values with spin–orbit coupling rest on a further run, with no atom moved and the spins started along c. All the others leave it out.", "The hull is built from a list of measured and predicted phases of these elements, in the same method. Most of those were relaxed by a learned potential and then loosely by DFT, which in a few left the potential's cell as it was.", "In our tests the cohesive energies of 22 transition metals missed by 0.4 eV per atom on average, and a compound carries its elements' errors in proportion.", "The states at the Fermi level are averaged over about 0.1 eV.", "Our list of phases has no other structure of this formula, so none was compared.", "r²SCAN puts the magnetic metals Cr, Fe and Co too low in energy beside many of their compounds, so one that has been made can seem unstable, most of all where that element is among its competing phases. In our tests, the formation energies of CoSb, Co₂P, Zr₂Co, HfCo₂, FeGe, FeSi and Cr₃Si lay about 0.1 to 0.2 eV per atom above measured ones, but those of Pt's alloys with Cr or Fe (CrPt₃, FePt, FePt₃ and Fe₃Pt) lay about as far below. r²SCAN puts grey tin, the reference for Sn, about 0.1 eV per atom too far below white tin, the metal (against the real difference in Mehl et al., arXiv:2010.07168). So a metal's formation energy can be about 0.1 eV too high for each Sn atom, as our fit to measured intermetallics also finds, with a wide scatter. That changes its energy above the hull only where elemental Sn is a competing phase.", "A non-collinear magnetic order, of which none was calculated, may be lower.", "r²SCAN can give a metal moments that are too large, or that the real one lacks, and can choose the wrong order."], "values": {"formation_energy_eV_per_atom": -0.121, "energy_above_hull_meV_per_atom": 63, "cohesive_energy_eV_per_atom": 4.25, "band_gap_eV": 0.0, "states_at_fermi_level_per_eV_per_atom": 0.39, "unenhanced_sommerfeld_coefficient_mJ_per_K2_per_mol_of_atoms": 0.91, "density_g_per_cm3": 8.03, "volume_Å3_per_atom": 14.79, "magnetic_order": "antiferromagnetic", "kind_of_order_is_decided_in_this_method": true, "net_moment_μB_per_formula_unit": 0.0, "formation_energy_with_spin_orbit_eV_per_atom": -0.12, "band_gap_with_spin_orbit_eV": 0.0, "states_at_fermi_level_with_spin_orbit_per_eV_per_atom": 0.39, "dimensions_of_bonding": 3, "is_polar": false, "nearest_neighbours_Å": {"Fe–Sn": 2.68, "Ti–Cu": 2.68, "Ti–Fe": 2.68}, "neighbours": {"Ti": "4 Fe at 2.68 Å, 4 Cu at 2.68 Å and 6 Sn at 3.09 Å", "Fe": "4 Ti at 2.68 Å, 4 Sn at 2.68 Å and 6 Cu at 3.09 Å", "Cu": "4 Ti at 2.68 Å, 4 Sn at 2.68 Å and 6 Fe at 3.09 Å", "Sn": "4 Fe at 2.68 Å, 4 Cu at 2.68 Å and 6 Ti at 3.09 Å"}, "lowest_mixture_of_other_formulas": [{"formula": "Ti6Sn5", "space_group": "P6_3/mmc", "share_of_atoms": 0.344, "formation_energy_eV_per_atom": -0.397, "structure_is_from": "the Materials Project"}, {"formula": "Cu", "share_of_atoms": 0.25}, {"formula": "Fe", "share_of_atoms": 0.25}, {"formula": "Ti2Sn3", "space_group": "Cmce", "share_of_atoms": 0.156, "formation_energy_eV_per_atom": -0.303, "structure_is_from": "the Materials Project"}], "energy_above_that_mixture_meV_per_atom": 63}, "structure": {"cell": {"a": 6.185}, "sites": [["Ti", "4a", 0, 0, 0], ["Fe", "4c", 0.25, 0.25, 0.25], ["Cu", "4d", 0.75, 0.75, 0.75], ["Sn", "4b", 0.5, 0.5, 0.5]], "relaxed_in": "r²SCAN", "before_relaxation": {"source": "a calculated one from the Open Quantum Materials Database", "space_group": "F-43m", "cell": {"a": 6.18}, "sites": [["Ti", "4a", 0, 0, 0], ["Fe", "4c", 0.25, 0.25, 0.25], ["Cu", "4d", 0.75, 0.75, 0.75], ["Sn", "4b", 0.5, 0.5, 0.5]]}}, "notes_on_the_results": {"notes": ["The formation energy is relative to ω-Ti (lower in r²SCAN than its usual form), ferromagnetic bcc Fe, fcc Cu and grey Sn."]}, "run_times": {"relaxation_and_ground_state": ["The learned potential PET-OMat, first guess at the structure, which DFT may not use (4 atoms): 8 s on 4 vCPUs (AMD EPYC).", "r²SCAN single point, 3 runs (4 atoms, spin-polarised): from 9 s (6×6×6 k-mesh) to 16 s (8×8×8 k-mesh, light settings) on 4 vCPUs (Intel Xeon), summing to 38 s.", "r²SCAN relaxation (4 atoms, 9×9×9 k-mesh, spin-polarised, 5 steps): 16 s on 4 vCPUs (Intel Xeon).", "r²SCAN relaxation, 5 runs (spin-polarised): from 11 s (8 atoms, 392 k-points, 5 steps) to 24 s (4 atoms, 15×15×15 k-mesh, 4 steps) on 16 vCPUs, summing to 90 s.", "r²SCAN single point, 7 runs (light settings): from 4 s (4 atoms, 8×8×8 k-mesh) to 33 s (16 atoms, 128 k-points, spin-polarised) on 4 vCPUs (Intel Xeon), summing to 1.9 min.", "r²SCAN single point, 3 runs (spin-polarised): from 34 s to 1.7 min (both of those: 8 atoms, 2,048 k-points) on 16 vCPUs, summing to 2.9 min.", "r²SCAN single point with band energies (8 atoms, 2,048 k-points, bands at 186 k-points, spin-polarised): 39 s on 16 vCPUs (AMD EPYC).", "r²SCAN single point with density of states (8 atoms, 245 k-points, 1,960-point k-mesh for the density of states, spin-polarised): 18 s on 16 vCPUs (Intel Xeon).", "r²SCAN+SOC single point with density of states (8 atoms, 245 k-points, 1,960-point k-mesh for the density of states): 26 s on 16 vCPUs (AMD EPYC).", "Together these used 1.7 vCPU-hours."]}}